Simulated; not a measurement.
{"formula": "FeIr2Pt", "space_group": "P2/m", "property": "relaxed structure and formation energy", "method": {"name": "r²SCAN", "program": "dft", "known_error": "On magnetic metals in our tests, it missed measured formation enthalpies by 0.08 eV per atom and volumes by 2% on average. Its competing phases and elements may have used any of our builds. Put on one zero, their energies agreed within 0.13 meV per atom in nine of ten, but about one magnetic run in fifty ended in another state."}, "notes": ["A learned potential took the relaxation's first steps, and DFT finished it. No distortion of lower symmetry was looked for, except any that an order of spins or orbitals brings, so the crystal may be unstable against one.", "The values with spin–orbit coupling rest on a further run, with no atom moved and the spins started along c. All the others leave it out.", "The hull is built from a list of measured and predicted phases of these elements, in the same method. Most of those were relaxed by a learned potential and then loosely by DFT, which in a few left the potential's cell as it was.", "In our tests the cohesive energies of 22 transition metals missed by 0.4 eV per atom on average, and a compound carries its elements' errors in proportion.", "The states at the Fermi level are averaged over about 0.1 eV.", "A label such as Ir1 counts that element's sites, in the structure's order.", "The formation energy is relative to ferromagnetic bcc Fe, fcc Ir and fcc Pt.", "Our list of phases has no other structure of this formula, so none was compared.", "r²SCAN puts the magnetic metals Cr, Fe and Co too low in energy beside many of their compounds, so one that has been made can seem unstable, most of all where that element is among its competing phases. In our tests, the formation energies of CoSb, Co₂P, Zr₂Co, HfCo₂, FeGe, FeSi and Cr₃Si lay about 0.1 to 0.2 eV per atom above measured ones, but those of Pt's alloys with Cr or Fe (CrPt₃, FePt, FePt₃ and Fe₃Pt) lay about as far below.", "r²SCAN can give a metal moments that are too large, or that the real one lacks, and can choose the wrong order."], "caution": "Some of these results are doubtful; see the notes after them.", "values": {"formation_energy_eV_per_atom": -0.13, "energy_above_hull_meV_per_atom": 51, "cohesive_energy_eV_per_atom": 6.28, "band_gap_eV": 0.0, "states_at_fermi_level_per_eV_per_atom": 0.73, "unenhanced_sommerfeld_coefficient_mJ_per_K2_per_mol_of_atoms": 1.72, "density_g_per_cm3": 18.73, "volume_Å3_per_atom": 14.09, "magnetic_order": "antiferromagnetic", "kind_of_order_is_decided_in_this_method": true, "net_moment_μB_per_formula_unit": 0.0, "formation_energy_with_spin_orbit_eV_per_atom": -0.127, "band_gap_with_spin_orbit_eV": 0.0, "states_at_fermi_level_with_spin_orbit_per_eV_per_atom": 0.75, "dimensions_of_bonding": 3, "is_polar": false, "nearest_neighbours_Å": {"Fe–Ir": 2.7, "Ir–Pt": 2.7}, "neighbours": {"Fe": "6 Ir (4 at 2.70 and 2 at 2.71 Å), 4 Pt at 2.72 Å and 2 Fe at 2.72 Å [cuboctahedron]", "Ir1": "4 Fe at 2.70 Å, 2 Pt at 2.71 Å and 6 Ir at 2.72 Å [cuboctahedron]", "Ir2": "4 Pt at 2.70 Å, 2 Fe at 2.71 Å and 6 Ir at 2.72 Å [cuboctahedron]", "Pt": "6 Ir (4 at 2.70 and 2 at 2.71 Å), 4 Fe at 2.72 Å and 2 Pt at 2.72 Å [cuboctahedron]"}, "lowest_mixture_of_other_formulas": [{"formula": "FeIr7", "space_group": "Fm-3m", "share_of_atoms": 0.571, "formation_energy_eV_per_atom": -0.071, "structure_is_from": "Alexandria"}, {"formula": "FePt", "space_group": "P4/mmm", "share_of_atoms": 0.286, "formation_energy_eV_per_atom": -0.341, "structure_is_from": "the Materials Project"}, {"formula": "FePt3", "space_group": "Pm-3m", "share_of_atoms": 0.143, "formation_energy_eV_per_atom": -0.297, "structure_is_from": "the Materials Project"}], "energy_above_that_mixture_meV_per_atom": 51}, "structure": {"cell": {"a": 4.7, "b": 2.72, "c": 4.666, "beta": 109.2}, "sites": [["Fe", "1a", 0, 0, 0], ["Ir", "1f", 0, 0.5, 0.5], ["Ir", "1g", 0.5, 0, 0.5], ["Pt", "1e", 0.5, 0.5, 0]], "relaxed_in": "r²SCAN", "before_relaxation": {"source": "a calculated one from the Alexandria database", "space_group": "P2/m", "cell": {"a": 4.721, "b": 2.741, "c": 4.724, "beta": 109.48}, "sites": [["Fe", "1a", 0, 0, 0], ["Ir", "1f", 0, 0.5, 0.5], ["Ir", "1g", 0.5, 0, 0.5], ["Pt", "1e", 0.5, 0.5, 0]]}}, "notes_on_the_results": {"notes": ["In its magnetic order, a distortion shifts atoms by up to 0.02 Å, which is averaged out in the structure that is given."]}, "run_times": {"relaxation_and_ground_state": ["The learned potential PET-OMat, first guess at the structure, which DFT may not use (4 atoms): 11 s on 4 vCPUs (Intel Xeon).", "r²SCAN single point, 7 runs (4 atoms): from 9 s (768 k-points, light settings) to 17 s (768 k-points, spin-polarised, light settings) on 4 vCPUs, summing to 92 s.", "r²SCAN single point, 12 runs (spin-polarised): from 6 s (8 atoms, 432 k-points, light settings) to 91 s (8 atoms, 1,728 k-points) on 16 vCPUs, summing to 4.7 min.", "r²SCAN relaxation, 7 runs (spin-polarised): from 9 s (8 atoms, 336 k-points, 5 steps) to 3.0 min (16 atoms, 864 k-points, 4 steps) on 16 vCPUs, summing to 6.6 min.", "r²SCAN single point with band energies (16 atoms, 864 k-points, bands at 271 k-points, spin-polarised): 2.9 min on 16 vCPUs (Intel Xeon).", "r²SCAN single point with density of states (16 atoms, 90 k-points, 720-point k-mesh for the density of states, spin-polarised): 63 s on 16 vCPUs (Intel Xeon).", "r²SCAN+SOC single point with density of states (16 atoms, 90 k-points, 720-point k-mesh for the density of states): 4.2 min on 16 vCPUs (Intel Xeon).", "Together these used 5.3 vCPU-hours."]}}